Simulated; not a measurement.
{"formula": "Ba2UF8", "space_group": "I4/mmm", "property": "refractive index and optical absorption", "method": {"name": "r²SCAN+U by independent particles, moved to HSE06's gap, without excitons, local fields, phonons or spin–orbit coupling", "program": "dft", "known_error": "We have no test on magnets, and in our tests on 54 other crystals with direct gaps over 1.2 eV, it missed the refractive index measured below the gap by 3% on average."}, "notes": ["In a magnet one shift for all transitions is crude, and those within an ion's own shell, which colour many such crystals, are missing. Its magnetic order, with its orbitals, has less symmetry than the given structure, and so adds to any difference between polarisations. Domains, or warmth, would average that part out. With uranium, spin–orbit coupling could lower the edge by anything from almost nothing to about 1.2 eV, and no value from this spectrum is corrected for that. If p, d or f levels of uranium form a band edge, spin–orbit coupling mixes them, which can brighten a weak or forbidden transition, though not one that parity forbids, and can shrink the spread between polarisations. r²SCAN+U misplaces the f levels of uranium, so the transitions from or to them are unreliable.", "Spin–orbit coupling, which is left out, splits a partly filled f shell, and may change the gap and this spectrum markedly.", "The onsets share the error of HSE06's gap. We have no test on such magnets, and in our tests on four magnetic dioxides of actinides HSE06 missed the measured gap by 0.3 eV on average.", "Coordinates of k are in the reciprocal axes of the conventional cell.", "The remaining notes are on the crystal's structure and ground state.", "The ground state's moments on uranium are the spins alone, without the orbital moments that spin–orbit coupling brings. The real moments on uranium, and their order, may be quite different, or they may vanish.", "An order of f orbitals can distort a crystal far more here than it really does.", "In our tests on UO₂, CeO₂ and CeF₃, the gap in r²SCAN+U was about 1 to 3 eV too narrow (against the measured gaps in Chen and Kaltsoyannis, J. Phys. Chem. C 126, 11426, 2022; Lukens et al., Chemical Science, 2023; and Itoh et al., Journal of Luminescence, 2009).", "With spin–orbit coupling a gap in r²SCAN+U is usually too narrow, so it needn't be nearer the real one than the gap without.", "r²SCAN+U can choose the wrong magnetic order, or give one to a crystal that really has none."], "caution": "The crystal's structure or ground state is in some doubt; see the notes after the results.", "structure": {"cell": {"a": 6.306, "c": 11.187}, "sites": [["Ba", "4d", 0, 0.5, 0.25], ["U", "2a", 0, 0, 0], ["F", "16m", 0.2082, 0.2082, 0.1213]], "relaxed_in": "r²SCAN+U (U = 1 eV on uranium)", "starting_structure": "a calculated one, made by putting other elements into a structure from the Materials Project or the Crystallography Open Database and relaxing it with the learned potential PET-OMat"}, "values": {"refractive_index_at_long_wavelengths": 1.48, "electronic_permittivity": 2.18, "refractive_index_at_589_nm": 1.48, "refractive_index_at_589_nm_by_polarisation": {"across c": 1.48, "along c": 1.49}, "birefringence_at_long_wavelengths": 0.007, "birefringence_at_589_nm": 0.007, "abbe_number": 78, "onset_of_direct_absorption_at_1_per_μm_eV": 6.45, "onset_above_band_gap_eV": 2.92, "onset_of_direct_absorption_at_10_per_μm_eV": 7.07, "direct_absorption_at_589_nm_per_μm": 0, "efficiency_of_an_ideal_solar_cell_0.5_μm_thick_by_direct_absorption_percent": 0.0}, "ground_state": {"method": "r²SCAN+U", "program": "dft", "energy_above_hull_meV_per_atom": 48, "magnetic_order": "ferromagnetic", "kind_of_order_is_decided_in_this_method": false}, "notes_on_the_results": {"notes": ["Every transition is moved up by 1.60 eV, which makes the least direct gap 3.54 eV, as in HSE06. That is also its band gap, to within 0.02 eV.", "The transition across r²SCAN+U's least direct gap, at the zone-boundary point k = (0.5, 0, 0.5), is forbidden or nearly so: its Kane energy 2|p|²/m is under 0.01 eV. No transition at that point up to 3.0 eV higher has a mean Kane energy of 1 eV.", "Direct absorption that is under 1 per μm, but can still matter in a thick piece, begins at the least direct gap of 3.54 eV.", "Some polarisation reaches 1 per μm at 6.39 eV, and at 7.01 eV all of them do, a spread of 0.62 eV. By axis, it is first reached at 6.50 eV across c and 6.39 eV along c.", "Up to 11 eV, the mean ε₂, smoothed by 0.1 eV, has peaks of 0.45 at 7.3 eV, 0.70 at 8.5 eV and 0.94 at 10.0 eV.", "The remaining notes are on the crystal's structure and ground state.", "The crystal lies 48 meV per atom above another structure of this formula, one from Alexandria in space group C2/m.", "The magnetic order is undecided, since the lowest states are too close to rank with confidence.", "An order of the f orbitals strains the crystal by up to 1.2% and shifts atoms by up to 0.03 Å, which is averaged out in the structure that is given."]}, "run_times": {"this_property": ["HSE06 single point with band energies, 2 runs (11 atoms, 32 k-points, bands at 5 k-points, spin-polarised): 2.0 to 4.7 min each on 16 vCPUs (AMD EPYC).", "PBEsol+U single point, 2 runs (11 atoms, 16 k-points, spin-polarised): 7 to 9 s each on 4 vCPUs (AMD EPYC).", "PBEsol+U search for the lowest filling of the orbitals (11 atoms, 16 k-points, spin-polarised, light settings): 32 s on 4 vCPUs (AMD EPYC).", "r²SCAN+U single point with independent-particle optics, 2 runs (11 atoms, 180 k-points, spin-polarised): 45 s (1 k-point for the optics, 41 empty bands) and 11 min (66 empty bands, k·p interpolation between the k-points) on 16 vCPUs (AMD EPYC).", "Together these used 4.9 vCPU-hours."]}}